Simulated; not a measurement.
{"formula": "Tl5AcTe4", "space_group": "C2/m", "property": "Bader charges", "method": {"name": "r²SCAN+rVV10, with Bader's analysis of the density", "program": "our DFT code", "known_error": "In our tests on over 100 crystals, our DFT code's and VASP's mean charges of an element differed by 0.01 e in the median, and by about 0.3 e at most, in perchlorates, where our DFT code's match a calculation with all the electrons."}, "notes": ["Sites are numbered by element in the order of the structure's list, and are given only where an element's atoms differ by 0.05 e or more.", "A Bader charge is not an oxidation state: in a salt it's usually smaller, and in an alloy it also counts how the atoms share the space.", "Our own script averages the atoms' charges, and gives any maximum of the density on a bond between two like atoms of a non-metal or metalloid to those atoms.", "The values leave out spin–orbit coupling.", "The remaining notes are on the crystal's structure and ground state.", "Without spin–orbit coupling, a narrow gap in r²SCAN+rVV10 of a compound of Sb, Te, Hg or Tl can be too wide as well as too narrow.", "With spin–orbit coupling a gap in r²SCAN+rVV10 is usually too narrow, so it needn't be nearer the real one than the gap without."], "caution": "The crystal's structure or ground state is in some doubt; see the notes after the results.", "values": {"mean_charges_e": {"Tl": 0.4, "Ac": 1.88, "Te": -0.97}, "charges_of_unlike_sites_e": {"Tl1": 0.46, "Tl2": 0.4, "Tl3": 0.37, "Te1": -0.86, "Te2": -1.09}, "mean_basin_volumes_Å3": {"Tl": 31.4, "Ac": 27.8, "Te": 43.8}}, "structure": {"cell": {"a": 17.599, "b": 4.806, "c": 9.105, "beta": 110.79}, "sites": [["Tl", "2a", 0, 0, 0], ["Tl", "4i", 0.2547, 0, 0.37], ["Tl", "4i", 0.3676, 0, 0.025], ["Ac", "2c", 0, 0, 0.5], ["Te", "4i", 0.177, 0, 0.7899], ["Te", "4i", 0.4311, 0, 0.6766]], "relaxed_in": "r²SCAN+rVV10", "starting_structure": "a calculated one from the Alexandria database"}, "ground_state": {"method": "r²SCAN+rVV10", "program": "our DFT code", "energy_above_hull_meV_per_atom": 47, "magnetic_order": "none"}, "notes_on_the_results": {"notes": ["The remaining notes are on the crystal's structure and ground state.", "The crystal's relaxation moved far from the starting structure."]}, "run_times": {"this_property": ["Our DFT code, r²SCAN+rVV10 single point with Bader charges (10 atoms, 108 k-points): 29 s on 16 vCPUs (Intel Xeon)."]}}